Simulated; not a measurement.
{"formula": "Lu6Zn23", "space_group": "Fm-3m", "property": "electric field gradients and quadrupole couplings", "method": {"name": "r²SCAN", "program": "dft", "known_error": "In our tests on 74 crystals, 83 quadrupole couplings of various elements lay typically 10% from the measured ones, and within 25% four times in five, though small ones can be far off."}, "notes": ["The gradients are for atoms at rest. Vzz is the tensor's principal value of largest size. A coupling is the size of eQVzz/h, for the isotope's tabulated quadrupole moment Q (Stone, IAEA, INDC(NDS)-0833, 2021). A site's number counts its element's sites in the structure's order.", "Spin–orbit coupling is left out, which can move the gradients at and beside Lu. In our tests it moved some heavy elements' by next to nothing, and Bi's in Bi₂Se₃ by over half."], "caution": "Some of these results are doubtful; see the notes after them.", "values": {"sites": {"Lu": {"Vzz_1e21_V_per_m2": 16.0, "asymmetry": 0.0, "isotope": "175Lu", "quadrupole_coupling_size_MHz": 1353, "highest_NQR_line_MHz": 290}, "Zn1": {"Vzz_1e21_V_per_m2": 0.0}, "Zn2": {"Vzz_1e21_V_per_m2": 2.66, "asymmetry": 0.61, "Vzz_axis": "along ⟨110⟩", "isotope": "67Zn", "quadrupole_coupling_size_MHz": 7.84, "highest_NQR_line_MHz": 2.21}, "Zn3": {"Vzz_1e21_V_per_m2": -0.5, "asymmetry": 0.0, "Vzz_axis": "along ⟨111⟩ (towards a neighbouring Zn)", "isotope": "67Zn", "quadrupole_coupling_size_MHz": 1.46, "highest_NQR_line_MHz": 0.439}, "Zn4": {"Vzz_1e21_V_per_m2": -0.74, "asymmetry": 0.0, "Vzz_axis": "along ⟨111⟩", "isotope": "67Zn", "quadrupole_coupling_size_MHz": 2.18, "highest_NQR_line_MHz": 0.654}}}, "structure": {"cell": {"a": 12.386}, "sites": [["Lu", "24e", 0.2967, 0, 0], ["Zn", "4a", 0, 0, 0], ["Zn", "24d", 0, 0.25, 0.25], ["Zn", "32f", 0.1224, 0.1224, 0.1224], ["Zn", "32f", 0.3292, 0.3292, 0.3292]], "relaxed_in": "r²SCAN", "starting_structure": "a calculated one from the Materials Project"}, "ground_state": {"method": "r²SCAN", "program": "dft", "energy_above_hull_meV_per_atom": 9, "magnetic_order": "none"}, "notes_on_the_results": {"notes": ["At Zn3, a coarser mesh of k-points changes the gradient by 6%.", "At Zn4, a coarser mesh of k-points changes the gradient by 10%.", "At Lu, a coarser mesh of k-points may change the gradient by up to a quarter, or by 0.04 × 10²¹ V/m² where it is small."]}, "run_times": {"this_property": ["r²SCAN single point with electric field gradients (29 atoms, 6×6×6 k-mesh): 32 s on 16 vCPUs (Intel Xeon).", "r²SCAN single point with electric field gradients (29 atoms, 5×5×5 k-mesh): 38 s on 4 vCPUs (Intel Xeon).", "Together these used 11 vCPU-minutes."]}}